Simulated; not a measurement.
{"step": "SiH(CH3)2* → Si(CH3)2* + H*", "face": "Mo(110)", "about": "Part of a network of reactions for the thermal atomic layer deposition of Mo on itself. The slab was cut from the crystal at rev-vdW-DF2's lattice (a = 3.149 Å), and is 6.7 Å thick, with its lowest 50% of atoms held. In rev-vdW-DF2's tests of this slab with Cl, CO and an adatom, a finer k-mesh than the energies' moved an energy of adsorption by up to 0.03 eV (1.5%), a wider cell (where the site was the same) by 0.02 eV (0.8%), and more held layers by 0.02 eV (0.9%), where the percentages are of those energies' mean size. ", "method": "Plane-wave PAW DFT in our DFT code. rev-vdW-DF2 made the structures and vibrations, from starts that learned potentials proposed, and r²SCAN+rVV10, optB88-vdW and RPBE are single points on those structures. optB88-vdW is close kin to rev-vdW-DF2, so their agreement shows little, and RPBE has no dispersion, so it binds large fragments too weakly. A star marks what is adsorbed. Each fragment is alone in its cell on a clean face, where a film that grows is crowded and rough. Energies are electronic, with no zero-point energy unless they say so. The slab is Mo64, with its lowest 32 atoms held, in a cell of 1.12 nm² by 25 Å, with a dipole correction. Its k-mesh is 2×2 shifted for structures and 3×3 for energies, which are extrapolated from a Gaussian smearing of 0.2 eV. Each energy had a search for lower electronic states. rev-vdW-DF2's also tested for a magnet, and the other methods have spin only where it found one. Wavenumbers are with the slab held still, so by the reduced mass the stretch of a bond to one of its atoms is too low, by up to about half where that atom is much the lighter. Reactants and products are each at their lowest found, and apart, from runs that aren't among those timed here. Atoms count as bonded within 1.22 times the sum of their covalent radii plus 0.1 Å, and hollows of different stacking aren't told apart.", "search": "The learned potential PET-MAD began 18 scans and 40 guesses with the bonds half made, and refined the lowest, which it also tried at 24 other places. Another learned potential climbed from 32 copies of the lowest tops. DFT tried 3 of the lowest paths, and a lower one may exist. Moves between sites and conformers are taken to be faster than the step. One calculator jumped between all these structures, which is the likely cause of any warning on its trajectory's energy.", "known_errors": ["Against 15 barriers of small molecules on Ru, Rh, Ir and NiAl, derived from measurements (three are those of functionals that match molecular beams, one of them RPBE), the mean absolute error was 0.41 eV (46% of the mean size) in rev-vdW-DF2, 0.50 (55%) in r²SCAN+rVV10, 0.35 (39%) in optB88-vdW and 0.16 (18%) in RPBE. On average rev-vdW-DF2 put the 7 from the gas 0.56 eV (77%) too low, the 5 splittings on the surface 0.29 eV (31%) too low and the 3 recombinations 0.28 eV (22%) too high. In rev-vdW-DF2, 29 differences between them of over 0.2 eV (0.87 on average) were 58% off, and 86% had the right sign. So rev-vdW-DF2 missed our pass mark (0.2 eV and 25%, with differences under 50% off and 85% right in sign). RPBE met it. Trends between faces are barely tested. No measured case had a halogen, a precursor or a large ligand, or was on Mo or a silicide.", "A random 162 steps were searched again on PET-MAD alone, about three times as hard and from another seed. In rev-vdW-DF2 its top was over 0.1 eV lower (about 14% of a typical barrier) in 24, and that much higher in 11. Only 10 of the lower ones were converged saddles that lead to the products, and those were at most 0.5 eV lower.", "As a test of the program alone, VASP made r²SCAN+rVV10 single points on the same structures for 1099 steps of smaller fragments without spin. Its barriers differed from our DFT code's by a mean 0.004 eV (0.6% of their mean size), and by at most 0.03."], "outcome": "The top is a saddle that was converged on DFT's forces, with a negative curvature along its mode. DFT relaxations from its two sides gave the structures before and after it. Those could stop at 0.05 eV/Å, so either may be a shelf and no true minimum.", "top_above_the_reactants_eV": {"rev-vdW-DF2": 0.14, "r²SCAN+rVV10": 0.14, "optB88-vdW": 0.18, "RPBE": 0.16, "range": "0.04 eV, 26% of their mean size (0.04 eV without RPBE)"}, "reaction_energy_eV": {"rev-vdW-DF2": -0.13, "r²SCAN+rVV10": -0.16, "optB88-vdW": -0.09, "RPBE": -0.11, "range": "0.07 eV, 57% of their mean size (0.07 eV without RPBE)", "signs": "agree"}, "rates": {"about": "By transition-state theory, at kT/h over the highest in free energy of the top and the two sides, with no tunnelling, diffusion or count of equivalent paths. Where two fragments meet, a constant is per site, and is to be multiplied by both coverages. The adsorbate's atoms vibrate harmonically on a rigid slab, with imaginary modes and those under 50 cm⁻¹ raised to that, which understates the entropy of what is loosely bound.", "°C": [200, 300, 400], "forward": {"rev-vdW-DF2_zero_point_change_to_the_top_eV": -0.08, "rev-vdW-DF2_prefactor_over_the_top_at_300_°C_per_s": "1.8e+13", "log10_rate_constant_per_s": {"rev-vdW-DF2": [12.5, 12.7, 12.9], "r²SCAN+rVV10": [12.5, 12.7, 12.9], "optB88-vdW": [12.2, 12.4, 12.6], "RPBE": [12.3, 12.6, 12.7], "range": [0.3, 0.3, 0.3], "range_without_RPBE": [0.3, 0.3, 0.3]}}, "backward": {"rev-vdW-DF2_zero_point_change_to_the_top_eV": -0.04, "rev-vdW-DF2_prefactor_over_the_top_at_300_°C_per_s": "7.3e+12", "log10_rate_constant_per_s": {"rev-vdW-DF2": [10.4, 10.9, 11.2], "r²SCAN+rVV10": [10.1, 10.6, 11.0], "optB88-vdW": [10.4, 10.9, 11.2], "RPBE": [10.3, 10.8, 11.2], "range": [0.3, 0.3, 0.2], "range_without_RPBE": [0.3, 0.3, 0.2]}}}, "in_rev-vdW-DF2": {"apart": {"SiH(CH3)2*": "Si to 3 Mo; H to 1 Mo (×2); C to 1 Mo", "Si(CH3)2*": "Si to 4 Mo; C to 1 Mo", "H*": "H to 3 Mo"}, "along_the_path": {"before": {"eV_against_the_top_on_the_structures_mesh": -0.12, "parting_Si5–H6_Å": 1.65, "bonded": "Si to 3 Mo; H to 1 Mo (×2); C to 1 Mo"}, "top": {"eV_against_the_top_on_the_structures_mesh": 0.0, "parting_Si5–H6_Å": 2.05, "bonded": "Si to 3 Mo; H to 1 Mo (×2); C to 1 Mo"}, "after": {"eV_against_the_top_on_the_structures_mesh": -0.17, "parting_Si5–H6_Å": 2.86, "bonded": "Si to 3 Mo; H to 3 Mo; C to 1 Mo; H to 1 Mo"}}, "at_the_top": {"bonds_to_the_slab_Å": {"Si5–Mo(s)": [2.55, 2.59, 2.72], "H6–Mo(s)": [1.85], "C7–Mo(s)": [2.65], "H10–Mo(s)": [2.16]}, "own_bonds_Å": {"C1–Si5": 1.89, "Si5–C7": 1.93}, "bader_charge_e": -0.48, "bader_charges_e": {"C1": -0.69, "Si5": 1.29, "C7": -0.74}, "work_function_eV": {"clean": 4.84, "with_it": 4.33}, "d_band_centre_of_the_bonded_atoms_when_clean_eV": -0.21, "largest_move_of_a_slab_atom_Å": 0.09, "wavenumbers_cm-1": "474i 68 81 111 123 160 197 219 280 311 480 597 658 690 716 723 826 1211 1280 1290 1387 1399 1404 1459 2568 2927 2933 2999 3002 3036", "structure_Å": "C1 0.00 0.00 3.68; H2 -0.57 0.71 4.30; H3 1.00 0.41 3.49; H4 0.10 -0.94 4.24; Si5 -0.91 -0.31 2.05; H6 -1.70 1.50 1.50; C7 -2.62 -0.94 2.67; H8 -2.41 -1.68 3.46; H9 -3.19 -0.10 3.11; H10 -3.37 -1.46 2.01; Mo(s) -0.61 1.22 0.02; Mo(s) 0.32 -1.40 0.05; Mo(s) -2.42 -1.41 0.07"}}, "run_times": ["a search for a fragment's poses with the learned potential PET-MAD (74 atoms): 330 s on 16 vCPUs (AMD EPYC).", "a search for a step's saddles with the learned potential PET-MAD (74 atoms): 648 s on 16 vCPUs (Intel Xeon).", "rev-vdW-DF2 search for a saddle and its ends in our DFT code, with the learned potential PET-MAD choosing the steps (74 atoms): 940 s on 16 vCPUs (Intel Xeon).", "rev-vdW-DF2 relaxation of a slab in our DFT code (64 atoms): 29 s on 16 vCPUs (AMD EPYC).", "rev-vdW-DF2 single point on a slab in our DFT code, with a search for lower electronic states, 3 runs (64 to 74 atoms): 20 to 281 s each on 16 vCPUs (AMD EPYC).", "r²SCAN+rVV10 single point on a slab in our DFT code, with a search for lower electronic states, 2 runs (64 to 74 atoms): 166 to 237 s each on 16 vCPUs (AMD EPYC, Intel Xeon).", "optB88-vdW single point on a slab in our DFT code, with a search for lower electronic states, 2 runs (64 to 74 atoms): 41 to 64 s each on 16 vCPUs (AMD EPYC).", "RPBE single point on a slab in our DFT code, with a search for lower electronic states, 2 runs (64 to 74 atoms): 45 to 48 s each on 16 vCPUs (AMD EPYC).", "searches for saddles and their ends with a learned potential, and not DFT (74 atoms): 18 s on one shared H100.", "rev-vdW-DF2 force constants of an adsorbate by finite differences in our DFT code, 2 runs (74 atoms): 433 to 1,076 s each on 16 vCPUs (AMD EPYC, Intel Xeon)."]}